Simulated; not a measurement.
{"formula": "C16H12K2O6", "space_group": "P2_1/c", "property": "point defect", "of": {"defect": "Cl on O's site", "site": ["O", "4e", 0.0805, 0.6559, 0.3218]}, "method": {"name": "r²SCAN+rVV10 supercell at one k-point, searched from several starting structures in PBEsol, relaxed in VASP, given its energies by single points in our DFT code, corrected for its size, and set against HSE06's band edges", "program": "VASP 6.6.1 for the supercells' structures, with our DFT code for their energies, our DFT code for the band edges and the permittivity, our DFT code for the search for higher spins, and pydefect 0.10.1 for the correction", "known_error": "Twenty donors' levels were 0.15 eV from measured ones on average, but the seven deeper than 0.1 eV were 0.4 off and the worst 1.4; formation energies were 0.5 eV off for Schottky and Frenkel pairs, nearly all in halides, and a like calculation of neutral oxygen vacancies was 0.8 eV off. All those tests but the oxygen vacancies' had VASP's energies for the supercells, and not our DFT code's. For those energies the cells weren't relaxed again in our DFT code, which would usually change the energies only slightly. A capture's relaxation and emission peak are more sensitive to that."}, "notes": ["The remaining notes are on the crystal's structure and ground state.", "The gap in r²SCAN+rVV10 is typically 20 to 30% too narrow, by our tests."], "caution": "Some of these results are doubtful; see the notes after them.", "values": {"host_band_gap_eV": 4.7, "stable_charges": [1, 0, -1], "transition_levels": [{"charges": "+1/0", "above_valence_band_eV": 2.69, "below_conduction_band_eV": 2.01}, {"charges": "0/-1", "above_valence_band_eV": 4.66, "below_conduction_band_eV": 0.05}], "formation_energy_with_fermi_level_at_valence_band_top_eV": {"+1": 0.37, "0": 3.06, "-1": 7.72}, "formation_energy_with_fermi_level_in_mid_gap_eV": 2.72, "growth_for_these_energies": {"chemical_potentials_from_elements_at_0_K_eV": {"Cl": -2.44, "O": -2.56}, "in_equilibrium_with": ["the phases into which the crystal would decompose, in its place", "elemental C", "solid CH₄ from the Materials Project", "solid H₂O from the Materials Project", "solid K₄(CO₃)₂·3H₂O from the Materials Project", "solid KCl from the Materials Project"]}, "unpaired_electrons": {"+1": 0, "0": 1, "-1": null}, "capture_of_a_carrier": {"charge_before": 0, "captures": "hole", "zero_phonon_line_eV": 2.69, "relaxation_energy_eV": 0.46, "mean_phonon_energy_meV": 121, "huang_rhys_factor": null, "classical_barrier_to_nonradiative_capture_eV": null, "emission_peak_if_radiative_eV": 2.23, "emission_width_at_300_K_eV": 0.56}}, "structure": {"cell": {"a": 18.119, "b": 3.916, "c": 11.206, "beta": 108.36}, "sites": [["K", "4e", 0.0613, 0.1816, 0.1496], ["H", "4e", 0.1917, 0.7118, 0.2439], ["H", "4e", 0.2321, 0.1177, 0.6132], ["H", "4e", 0.3221, 0.5962, 0.7471], ["H", "4e", 0.362, 0.1891, 0.1178], ["H", "4e", 0.4356, 0.6427, 0.5472], ["H", "4e", 0.492, 0.2308, 0.1055], ["C", "4e", 0.1225, 0.7137, 0.9236], ["C", "4e", 0.2022, 0.5956, 0.9281], ["C", "4e", 0.2288, 0.6548, 0.8255], ["C", "4e", 0.2515, 0.0712, 0.5326], ["C", "4e", 0.3015, 0.5457, 0.8263], ["C", "4e", 0.3249, 0.1822, 0.5353], ["C", "4e", 0.3492, 0.1301, 0.4304], ["C", "4e", 0.4678, 0.068, 0.0228], ["O", "4e", 0.0805, 0.6559, 0.3218], ["O", "4e", 0.1012, 0.674, 0.0197], ["O", "4e", 0.4186, 0.2395, 0.4211]], "relaxed_in": "r²SCAN+rVV10", "starting_structure": "a measured one from the Crystallography Open Database"}, "ground_state": {"method": "r²SCAN+rVV10", "program": "our DFT code", "energy_above_hull_meV_per_atom": 178, "magnetic_order": "none"}, "notes_on_the_results": {"notes": ["Charges from +1 to −1 were calculated, in a supercell of 216 atoms whose images lie 11.2 Å apart. There, at one mean-value k-point, away from Γ, VASP relaxed twelve defect structures with PBEsol, and then, with r²SCAN+rVV10, the best at each charge that the defect held. A relaxation stops, often at its first step in the second functional, once it is predicted to gain under 4 meV more in the first or 8 meV in the second, and that gain is counted. One that runs out of steps may have up to 50 meV left. The size correction (after Kumagai and Oba) uses a static permittivity of 3.1 to 4.4 by axis. Of three sites it is on the one that is lowest at a charge of +1, by 0.12 and 1.83 eV in PBEsol. Its other charges were started only there, and on another site its levels may differ.", "Aligned by the mean electrostatic potential, HSE06's valence-band top lies 0.40 eV below r²SCAN+rVV10's, and its conduction-band bottom 0.39 eV above r²SCAN+rVV10's, whose gap is 3.91 eV with the supercell's settings. Unless it is said below, a deep level stays put while those edges move, so its depth changes by that edge's shift.", "The formation energies and levels are from single points in our DFT code with r²SCAN+rVV10, at the same k-point, on the structures that VASP relaxed: the perfect cell's and the defect's at charges of +1, 0 and −1. The elements' energies are our DFT code's too, as the chemical potentials are. The structures, the spins, the orbitals that decide which states count and the relaxation that follows a capture are VASP's. So are r²SCAN's own gap and band edges above, and the energy by which the perfect crystal traps a carrier, which therefore compares only roughly with the energies here.", "At a charge of +1, it has 1 C at 1.79 Å, where O had 1 C at 1.26 Å, and lies 0.4 Å off the site. At a charge of 0, with one unpaired electron and 74% of the atoms' spin on four C and one O, it has 1 C at 1.85 Å, where O had 1 C at 1.26 Å, and lies 0.5 Å off the site. At a charge of −1, it has 1 C at 1.87 Å, where O had 1 C at 1.26 Å, and lies 0.6 Å off the site.", "By these energies the crystal can't form from H₂ and O₂ at 1000 K and 1 bar (−0.71 eV for H and −1.10 eV for O), so, of the growths that its competing phases allow, the one that needs the least of those gases is taken, whether or not it is the best. These energies put the crystal 178 meV per atom above its competing phases of other formulas, so it is taken as level with them, which narrows the chemical potentials' range or fixes them.", "Where a closed shell's last filled and first empty orbitals lay close in energy and were at least partly localised, our DFT code relaxed it in r²SCAN+rVV10 both without spin and as a triplet. For the charge of −1, where they lay 0.03 eV apart, the triplet puts an electron into the conduction band, and so isn't counted as a state of the defect; its total energy is 0.06 eV lower than the closed shell's. With the true, wider gap the defect might hold such a triplet, so the spin at −1 is unsure in r²SCAN+rVV10. No state with opposed spins and no net moment was sought.", "At a charge of 0 the defect can capture a hole from the valence-band top, which frees 2.69 eV. The atoms then move, by 2.9 amu^½ Å in mass-weighted distance, and give 0.46 eV to phonons, so the emission peaks at 2.23 eV. Of that relaxation, 0.13 eV is the correction for the cell's size, mostly for the ions' polarisation beyond it. The motion and its forces are only those within the cell. By the forces that set off that motion, the phonons' mean energy is 121 meV. That makes the band 0.56 eV wide at half its height in the cold, and 0.56 eV at 300 K. The classical barrier to capture and the Huang–Rhys factor are too sensitive to the small forces that were left on the initial structure to be given. Any error in HSE06's gap passes into these energies. Stiff modes rule the phonons' mean energy, and far softer ones the atoms' motion, so a Huang–Rhys factor made from that energy couldn't be trusted. The hole is taken from its band's edge, though by this method it first traps itself in this crystal, by 0.71 eV, which would lower the zero-phonon line by as much. In our tests in GaN, this method's emission peaks were 0.15 to 0.9 eV too low.", "No growth is in equilibrium with so unstable a crystal. Its own atoms' chemical potentials are on average 0.18 eV higher than those that are used, and one element's may be many times that, which would shift the formation energies, but not the levels. The supercell's shape and volume were held, and the strain around this Cl reaches its images, so the formation energies may be too high or too low.", "The level (0/−1) lies inside r²SCAN's own conduction band, and would leave the gap if it moved with that edge to HSE06's. The level (0/−1) lies so near the conduction-band bottom that the charge −1 may not be stable. By this method, the last electron at a charge of −1 is bound hardly more deeply, if at all, than one that traps itself in the perfect crystal, which gains perhaps 0.39 eV with its self-interaction avoided. So it may belong or pass to the host, and that charge may not be stable. Only the nearest neighbours are listed, so longer bonds may be left out. HSE06 often makes so wide a gap too narrow, by a few tenths of an eV or, in the widest, by over 2 eV, so levels may lie further from one edge or both than is given, and one just inside the true gap may be missed. The edges' error also passes into the formation energies of charged states, and of those with a shallow or localised carrier."]}, "run_times": {"this_property": ["Our DFT code, r²SCAN single point, 2 runs (72 atoms): 9 s (18 k-points) and 20 s (60 k-points) on 16 vCPUs (AMD EPYC).", "Our DFT code, r²SCAN single point with band energies, 3 runs (72 atoms): from 15 s (18 k-points, bands at 11 k-points) to 22 s (18 k-points, bands at 37 k-points) on 16 vCPUs (AMD EPYC), summing to 52 s.", "Our DFT code, HSE06 single point with band energies (72 atoms, 10 k-points, bands at 1 k-point): 3.0 min on 32 vCPUs (AMD EPYC).", "Our DFT code, r²SCAN DFPT Γ-point phonons, permittivity and Born charges with their ground state (72 atoms, 18 k-points, further k-points of its own for the field's response): 4.6 min on 16 vCPUs (AMD EPYC).", "pydefect, finite-size charge corrections, 14 runs: 3 to 5 s each on 4 vCPUs (AMD EPYC), summing to 60 s.", "Our DFT code, r²SCAN+rVV10 relaxation of a supercell's atoms, to compare its spins (216 atoms, 1 k-point, 4 steps): 5.2 min on 4 vCPUs (Intel Xeon).", "Our DFT code, r²SCAN+rVV10 relaxation of a supercell's atoms, to compare its spins (216 atoms, 1 k-point, spin-polarised, 7 steps): 5.4 min on 16 vCPUs (Intel Xeon).", "Our DFT code, r²SCAN+rVV10 single point, 4 runs (216 atoms, 1 k-point): from 3.2 min to 6.4 min (spin-polarised) on 4 vCPUs (Intel Xeon), summing to 17 min.", "Our DFT code, r²SCAN+rVV10 single point with band energies (72 atoms, 30 k-points, bands at 4 k-points): 2.4 min on 4 vCPUs (Intel Xeon).", "Its runs, timed or not, include those on the perfect crystal, and any on an element, but not those behind its hull of competing phases."]}}